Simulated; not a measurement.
{"formula": "BaGd2NiO5", "space_group": "Immm", "property": "infrared spectrum", "method": {"name": "r²SCAN+U (U = 2.4 eV on Ni), from the harmonic vibrations at Γ and the Born charges, with those charges from Berry phases, and with the electronic permittivity in HSE06", "program": "dft", "known_error": "In our tests of r²SCAN on 200 measured infrared and Raman lines of 41 crystals, half of the frequencies were within 1.6% and nine in ten within 7%, soft ones worst, but no intensity was compared with a measurement; none of those tests was on a magnet."}, "notes": ["In our tests HSE06's electronic permittivity was 5% below the measured one in MnO, and 7 to 25% below PBEsol+U's in four oxides.", "By symmetry, the optical modes are 3Ag + B1g + 2B2g + 3B3g, seen in Raman spectra alone; 5B1u + 5B2u + 4B3u, seen in infrared spectra alone; and Au, seen in neither.", "Only a few kinds of bond are examined in naming a mode's motion, so it may also stretch others.", "The magnetic order has less symmetry than the atoms, and the modes are averaged over its domains, so any splitting that it causes is left out.", "The lines are at their harmonic, transverse frequencies. Stability away from Γ wasn't calculated. Intensities are areas, averaged over directions and for a mole of the formula as it's written. A relative one has the largest as 100, and is null where symmetry forbids the line. Brackets give the direction of the field that is absorbed. Only the main shares of the kinetic energy are given.", "The remaining notes are on the crystal's structure and ground state.", "In our tests on oxides, the gap in r²SCAN with a U missed measured ones by 0.5 eV on average, and was about as often too wide as too narrow.", "r²SCAN+U can choose the wrong magnetic order, or give one to a crystal that really has none."], "structure": {"cell": {"a": 3.799, "b": 5.823, "c": 11.474}, "sites": [["Ba", "2a", 0, 0, 0], ["Gd", "4j", 0.5, 0, 0.2969], ["Ni", "2c", 0.5, 0.5, 0], ["O", "2d", 0.5, 0, 0.5], ["O", "8l", 0, 0.2408, 0.3527]], "relaxed_in": "r²SCAN+U (U = 2.4 eV on Ni)", "starting_structure": "a measured one from the Crystallography Open Database"}, "values": {"infrared_active_lines": 14, "strongest_line_cm-1": 302, "its_intensity_km_per_mol": 1643, "total_intensity_km_per_mol": 6659, "highest_polar_longitudinal_frequency_cm-1": 769, "lines": [{"frequency_cm-1": 42, "symmetry": "B3u (∥ a)", "relative_intensity": 4, "raman_active": false, "kinetic_energy": "Ba 76%, Gd 18%"}, {"frequency_cm-1": 91, "symmetry": "B2u (∥ b)", "relative_intensity": 3, "raman_active": false, "kinetic_energy": "Ba 41%, Gd 31%, Ni 21%"}, {"frequency_cm-1": 106, "symmetry": "B1u (∥ c)", "relative_intensity": 5, "raman_active": false, "kinetic_energy": "Ba 73%"}, {"frequency_cm-1": 117, "symmetry": "B2u (∥ b)", "relative_intensity": 13, "raman_active": false, "kinetic_energy": "O 36%, Ni 33%, Ba 31%"}, {"frequency_cm-1": 117, "symmetry": "B2g", "relative_intensity": null, "raman_active": true, "kinetic_energy": "Gd 100%"}, {"frequency_cm-1": 171, "symmetry": "B2u (∥ b)", "relative_intensity": 1, "raman_active": false, "kinetic_energy": "O 76%, Ni 19%"}, {"frequency_cm-1": 171, "symmetry": "Ag", "relative_intensity": null, "raman_active": true, "kinetic_energy": "Gd 100%"}, {"frequency_cm-1": 171, "symmetry": "B3g", "relative_intensity": null, "raman_active": true, "kinetic_energy": "O 98%"}, {"frequency_cm-1": 174, "symmetry": "B3u (∥ a)", "relative_intensity": 39, "raman_active": false, "kinetic_energy": "Ni 42%, O 31%, Gd 27%"}, {"frequency_cm-1": 199, "symmetry": "B3g", "relative_intensity": null, "raman_active": true, "kinetic_energy": "Gd 98%"}, {"frequency_cm-1": 203, "symmetry": "B1u (∥ c)", "relative_intensity": 21, "raman_active": false, "kinetic_energy": "Ni 76%", "motion": "stretches Ni–O"}, {"frequency_cm-1": 244, "symmetry": "Au", "relative_intensity": null, "raman_active": false, "kinetic_energy": "O 100%"}, {"frequency_cm-1": 262, "symmetry": "B2u (∥ b)", "relative_intensity": 73, "raman_active": false, "kinetic_energy": "O 70%, Ni 17%"}, {"frequency_cm-1": 299, "symmetry": "B2g", "relative_intensity": null, "raman_active": true, "kinetic_energy": "O 100%"}, {"frequency_cm-1": 302, "symmetry": "B1u (∥ c)", "relative_intensity": 100, "raman_active": false, "kinetic_energy": "O 71%, Gd 27%"}, {"frequency_cm-1": 304, "symmetry": "B3u (∥ a)", "relative_intensity": 61, "raman_active": false, "kinetic_energy": "O 70%, Ni 29%"}, {"frequency_cm-1": 324, "symmetry": "B1g", "relative_intensity": null, "raman_active": true, "kinetic_energy": "O 100%"}, {"frequency_cm-1": 366, "symmetry": "B2u (∥ b)", "relative_intensity": 42, "raman_active": false, "kinetic_energy": "O 97%", "motion": "stretches Ni–O"}, {"frequency_cm-1": 402, "symmetry": "B1u (∥ c)", "relative_intensity": 22, "raman_active": false, "kinetic_energy": "O 99%"}, {"frequency_cm-1": 405, "symmetry": "B3g", "relative_intensity": null, "raman_active": true, "kinetic_energy": "O 100%", "motion": "stretches Ni–O"}, {"frequency_cm-1": 420, "symmetry": "Ag", "relative_intensity": null, "raman_active": true, "kinetic_energy": "O 100%"}, {"frequency_cm-1": 508, "symmetry": "Ag", "relative_intensity": null, "raman_active": true, "kinetic_energy": "O 100%", "motion": "stretches Ni–O"}, {"frequency_cm-1": 561, "symmetry": "B1u (∥ c)", "relative_intensity": 1, "raman_active": false, "kinetic_energy": "O 100%"}, {"frequency_cm-1": 738, "symmetry": "B3u (∥ a)", "relative_intensity": 21, "raman_active": false, "kinetic_energy": "O 82%, Ni 18%", "motion": "stretches Ni–O"}]}, "ground_state": {"method": "r²SCAN+U", "program": "dft", "energy_above_hull_meV_per_atom": 0, "magnetic_order": "antiferromagnetic"}, "notes_on_the_results": {"notes": ["The Born charges, as means over directions and each element's atoms, are 2.88 for Ba, 3.80 for Gd, 1.89 for Ni and −2.47 for O. A line's dipole needn't follow from the mean Born charges, since their principal values run from −3.03 to −1.65 for O."]}, "run_times": {"this_property": ["r²SCAN+U finite-difference Γ-point phonons with their ground state (18 atoms, 72 k-points, spin-polarised): 5.0 min on 16 vCPUs (AMD EPYC).", "r²SCAN+U single point with Berry-phase polarisation, 17 runs (18 atoms, 100 k-points, spin-polarised): 11 s to 1.9 min each on 16 vCPUs (AMD EPYC), summing to 10 min.", "HSE06 single point (18 atoms, 3×3×3 k-mesh, spin-polarised): 35 s on 16 vCPUs (AMD EPYC).", "HSE06 DFPT permittivity and Born charges with their ground state (18 atoms, 3×3×3 k-mesh, further k-points of its own for the field's response, spin-polarised): 4.2 min on 32 vCPUs (AMD EPYC).", "Together these used 6.4 vCPU-hours."]}}